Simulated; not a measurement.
{"formula": "Ba2CoF6", "space_group": "Cmce", "property": "refractive index and optical absorption", "method": {"name": "r²SCAN+U by independent particles, moved to HSE06's gap, without excitons, local fields, phonons or spin–orbit coupling", "program": "dft", "known_error": "We have no test on magnets, and in our tests on 54 other crystals with direct gaps over 1.2 eV, it missed the refractive index measured below the gap by 3% on average."}, "notes": ["In a magnet one shift for all transitions is crude, and those within an ion's own shell, which colour many such crystals, are missing. Its magnetic order, with its orbitals, has less symmetry than the given structure, and so adds to any difference between polarisations. Domains, or warmth, would average that part out.", "The onsets share the error of HSE06's gap. In our tests on 44 magnetic insulators of 3d metals, HSE06 missed the measured gap, mostly an edge of absorption, by 0.7 eV on average, and was usually too wide.", "The remaining notes are on the crystal's structure and ground state.", "In our tests on five chlorides and bromides, the gap in r²SCAN with a U was up to 1.5 eV too narrow. We have tested no fluoride, whose gap may be several eV too narrow.", "r²SCAN+U can choose the wrong magnetic order, or give one to a crystal that really has none."], "caution": "The crystal's structure or ground state is in some doubt; see the notes after the results.", "values": {"refractive_index_at_long_wavelengths": 1.53, "electronic_permittivity": 2.33, "refractive_index_at_589_nm": 1.54, "refractive_index_at_589_nm_by_polarisation": {"along a": 1.52, "along b": 1.54, "along c": 1.54}, "birefringence_at_long_wavelengths": 0.019, "birefringence_at_589_nm": 0.02, "abbe_number": 82, "onset_of_direct_absorption_at_1_per_μm_eV": 7.54, "onset_above_band_gap_eV": 2.33, "onset_of_direct_absorption_at_10_per_μm_eV": 7.83, "direct_absorption_at_589_nm_per_μm": 0, "efficiency_of_an_ideal_solar_cell_0.5_μm_thick_by_direct_absorption_percent": 0.0}, "structure": {"cell": {"a": 7.881, "b": 10.334, "c": 7.412}, "sites": [["Ba", "8f", 0, 0.1756, 0.3911], ["Co", "4a", 0, 0, 0], ["F", "8f", 0, 0.0779, 0.7359], ["F", "16g", 0.1676, 0.1385, 0.0756]], "relaxed_in": "r²SCAN+U (U = 2.3 eV on Co)", "starting_structure": "a calculated one from the Alexandria database"}, "ground_state": {"method": "r²SCAN+U", "program": "dft", "energy_above_hull_meV_per_atom": 30, "magnetic_order": "ferromagnetic", "kind_of_order_is_decided_in_this_method": false}, "notes_on_the_results": {"notes": ["Every transition is moved up by 1.15 eV, which makes the least direct gap 5.22 eV, as in HSE06. That is also its band gap, to within 0.02 eV.", "The transition across r²SCAN+U's least direct gap, at Γ, is forbidden or nearly so: its Kane energy 2|p|²/m is under 0.01 eV. No transition at that point up to 3.0 eV higher has a mean Kane energy of 1 eV.", "Direct absorption that is under 1 per μm, but can still matter in a thick piece, begins at the least direct gap of 5.22 eV.", "The polarisations' onsets lie close together: their spread, from where one reaches 1 per μm to where all do, is 0.05 eV.", "Up to 12 eV, the mean ε₂, smoothed by 0.1 eV, has a peak of 0.32 at 7.9 eV.", "The remaining notes are on the crystal's structure and ground state.", "Another structure of this formula, one built by analogy with a form of Ba₂CuF₆, in space group Cmce too but with its atoms arranged differently, lies 28 meV per atom below the crystal.", "Another structure of this formula, one from the Materials Project in space group I4/mmm, lies 23 meV per atom below the crystal.", "The magnetic order is undecided, since the lowest states are too close to rank with confidence."]}, "run_times": {"this_property": ["HSE06 single point with band energies (18 atoms, 3×3×3 k-mesh, bands at 5 k-points, spin-polarised): 75 s on 16 vCPUs (AMD EPYC).", "r²SCAN+U single point with independent-particle optics (18 atoms, 128 k-points, 64-point k-mesh for the optics, 174 bands, k·p interpolation between the k-points, spin-polarised): 74 s on 16 vCPUs (AMD EPYC).", "r²SCAN+U single point with independent-particle optics (18 atoms, 128 k-points, 1 k-point for the optics, 64 empty bands, spin-polarised): 89 s on 16 vCPUs (AMD EPYC).", "Together these used 63 vCPU-minutes."]}}